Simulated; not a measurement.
{"formula": "SrSb2S4", "space_group": "Cc", "property": "spin–orbit splittings at the band edges", "method": {"name": "r²SCAN with spin–orbit coupling", "program": "dft", "known_error": "In our tests on 11 semiconductors with no atom heavier than tellurium, r²SCAN's split-off energies were typically 5% under the measured ones (in Carrier and Wei, arXiv:cond-mat/0403409), while its gaps are usually too narrow, and its spin splittings have had only one test against measurement (Sakano et al., arXiv:1205.3005)."}, "notes": ["The bands, and so the gap, were made self-consistent with spin–orbit coupling, with no atom moved.", "Coordinates of k are in the reciprocal axes of the conventional cell.", "The remaining notes are on the crystal's structure and ground state.", "The gap in r²SCAN+rVV10 is typically 20 to 30% too narrow, by our tests."], "values": {"r²SCAN_gap_without_the_coupling_eV": 1.88, "r²SCAN_gap_with_the_coupling_eV": 1.81, "valence_top_at": "zone-boundary point k = (0.5, 0.5, −0.5)", "conduction_bottom_at": "near k = (0.25, 0.42, −0.33)", "valence_spin_splitting_meV": 0, "valence_spin_splitting_coefficient_α_eV_Å": 0.07, "conduction_spin_splitting_meV": 58}, "structure": {"cell": {"a": 8.847, "b": 12.286, "c": 7.876, "beta": 123.42}, "sites": [["Sr", "4a", 0, 0.1253, 0], ["Sb", "4a", 0.0154, 0.4885, 0.2365], ["Sb", "4a", 0.3263, 0.2528, 0.8477], ["S", "4a", 0.1117, 0.2628, 0.3647], ["S", "4a", 0.2446, 0.0547, 0.7671], ["S", "4a", 0.2733, 0.4795, 0.087], ["S", "4a", 0.4119, 0.1942, 0.2023]], "relaxed_in": "r²SCAN+rVV10", "starting_structure": "a calculated one from the Alexandria database"}, "ground_state": {"method": "r²SCAN+rVV10", "program": "dft", "energy_above_hull_meV_per_atom": 69, "magnetic_order": "none"}, "notes_on_the_results": {"notes": ["Without the coupling, neither edge is a threefold level that lies clear of the other bands, so no split-off energy is given.", "Spins at the valence edge: the band's two branches lie within 1 meV of each other. Near the zone-boundary point k = (0.5, 0.5, −0.5) they part by 2αk, with a linear coefficient α of 0.07 eV Å roughly along [0 1 −3], under 0.05 roughly along [3 −1 1], and next to nothing at right angles to both. The spins mix Rashba's pattern with a radial one. Their component along any one axis makes up at most 80% of their squared length, with each direction of k weighted by its splitting squared. Rashba's pattern makes up 82% of the spins' squared length, with the same weights.", "Spins at the conduction edge: the band's two branches lie 58 meV apart. The edge lies 0.187 Å⁻¹ from the zone-boundary point k = (0.5, 0.5, −0.5), where time reversal makes them meet, and 149 meV lower than the band there. That is more than the splitting, so the edge has been moved by something else, and no linear coefficient describes it. Close to that point the band's branches part by 2αk, with α of 0.35 eV Å roughly along [3 0 −1], 0.24 roughly along [0 3 1], and next to nothing at right angles to both, which doesn't count as the edge's.", "The remaining notes are on the crystal's structure and ground state.", "The crystal lies 69 meV per atom above another structure of this formula, one built by analogy with a form of BaSb₂S₄, in space group P2_1/c."]}, "run_times": {"this_property": ["r²SCAN single point, 2 runs (14 atoms): 24 s (3×3×3 k-mesh) and 37 s (105 k-points) on 4 vCPUs (Intel Xeon).", "r²SCAN single point with band energies, 3 runs (14 atoms, 3×3×3 k-mesh): from 10 s (bands at 84 k-points) to 31 s (bands at 71 k-points) on 16 vCPUs, summing to 70 s.", "r²SCAN+SOC single point with band energies (14 atoms, 3×3×3 k-mesh, with a search for the band edges over many further k-points): 70 s on 16 vCPUs (Intel Xeon).", "Together these used 41 vCPU-minutes."]}}